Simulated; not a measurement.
{"formula": "SrFeAlO4", "space_group": "I-4", "property": "phonon spectrum", "method": {"name": "harmonic phonons by finite displacements in r²SCAN+U", "program": "The DFT code for the forces and phonopy 4.13 for the interpolation, with our own scripts for the force constants and sums", "known_error": "In our tests of r²SCAN on magnetic insulators, mostly with a U, the highest optical frequency at Γ, without any longitudinal shift, was typically 1% from the measured one and at worst 35% (17 crystals), and the entropy, which lacks the spins' part, up to 22% too low (4)."}, "notes": ["The force constants are from frozen waves at 6 distinct wavevectors, on a superlattice that is at least 10 Å across. 3 further waves were calculated apart, and the interpolation doesn't use them.", "Its magnetic state has less symmetry than its space group, as has any distortion that comes with it, which can split modes, and where it makes two kinds of one named point, the softer is listed.", "The LO–TO splitting is from Born charges and ε∞ found by perturbation theory with PBEsol+U, on the crystal as relaxed in PBEsol+U, with a U of 3.5 eV on Fe, so the longitudinal modes and the highest frequency are less sure than the rest.", "The optical frequencies at Γ are without the shift of the longitudinal modes.", "The sums over the modes are given whether or not the crystal survives to each temperature, and leave out anharmonicity, thermal expansion and the spins' part.", "An instability between the calculated wavevectors could be missed, as could a weak one to a uniform strain.", "The Debye temperature is that of a Debye spectrum with the same mean frequency, and can lie far from the usual one, which rests on the sound waves.", "A negative frequency is an imaginary one.", "Wavevectors q are in the reciprocal axes of the conventional cell.", "The remaining notes are on the crystal's structure and ground state.", "In our tests on oxides, the gap in r²SCAN with a U missed measured ones by 0.5 eV on average, and was about as often too wide as too narrow.", "r²SCAN+U can choose the wrong magnetic order, or give one to a crystal that really has none."], "caution": "Some of these results are doubtful; see the notes after them.", "values": {"has_imaginary_modes": false, "highest_frequency_cm-1": 842, "optical_frequencies_at_gamma_cm-1": [113, 155, 155, 190, 190, 252, 266, 334, 335, 396, 420, 516, 560, 561, 717, 749, 750, 788], "highest_longitudinal_frequency_at_gamma_cm-1": 842, "frequencies_at_zone_boundary_cm-1": {"q = (0, 0, 1)": [18, 21, 61, 132, 132, 165, 205, 245, 245, 276, 276, 291, 387, 468, 529, 591, 591, 749, 749, 780, 826], "q = (1/2, 0, 1/2)": [25, 74, 101, 132, 146, 178, 208, 216, 241, 255, 301, 315, 392, 431, 538, 552, 603, 728, 750, 789, 835], "q = (1/2, 1/2, 0)": [49, 78, 86, 135, 153, 167, 200, 211, 221, 263, 279, 320, 400, 467, 532, 568, 572, 727, 742, 795, 840]}, "dispersion_cm-1": {"(ζ, 0, 0)": {"ζ = 0": [0, 0, 0, 113, 155, 163, 190, 208, 252, 266, 334, 356, 396, 420, 516, 561, 594, 717, 749, 788, 842], "ζ = 1/4": [33, 43, 84, 111, 152, 168, 192, 211, 243, 262, 328, 339, 394, 427, 526, 553, 601, 720, 750, 791, 847], "ζ = 1/2*": [-21, 77, 105, 133, 142, 170, 197, 213, 230, 274, 305, 313, 388, 433, 530, 558, 606, 731, 750, 791, 834], "ζ = 3/4*": [12, 60, 86, 119, 147, 162, 193, 231, 249, 277, 284, 301, 387, 452, 522, 582, 603, 744, 750, 784, 826], "ζ = 1": [18, 21, 61, 132, 132, 165, 205, 245, 245, 276, 276, 291, 387, 468, 529, 591, 591, 749, 749, 780, 826]}, "(ζ, ζ, 0)": {"ζ = 0": [0, 0, 0, 113, 155, 163, 190, 208, 252, 266, 334, 356, 396, 420, 516, 561, 594, 717, 749, 788, 842], "ζ = 1/8*": [29, 39, 58, 114, 156, 165, 193, 202, 252, 261, 326, 348, 396, 426, 522, 557, 593, 719, 749, 790, 842], "ζ = 1/4*": [47, 69, 101, 129, 144, 159, 197, 204, 240, 254, 310, 334, 394, 443, 535, 548, 591, 722, 747, 793, 841], "ζ = 3/8*": [48, 85, 101, 134, 142, 165, 199, 208, 234, 247, 295, 323, 396, 460, 537, 554, 584, 725, 744, 795, 841], "ζ = 1/2": [49, 78, 86, 135, 153, 167, 200, 211, 221, 263, 279, 320, 400, 467, 532, 568, 572, 727, 742, 795, 840]}, "(0, 0, ζ)": {"ζ = 0": [0, 0, 0, 155, 155, 155, 190, 190, 266, 272, 334, 335, 420, 439, 518, 560, 561, 749, 749, 788, 803], "ζ = 1/4*": [28, 28, 39, 146, 147, 147, 198, 198, 264, 272, 329, 329, 408, 452, 518, 565, 565, 749, 749, 783, 809], "ζ = 1/2*": [45, 45, 69, 133, 133, 135, 213, 213, 247, 281, 313, 314, 396, 464, 521, 576, 576, 749, 749, 779, 817], "ζ = 3/4*": [37, 38, 70, 130, 130, 147, 223, 231, 231, 288, 292, 292, 390, 468, 526, 586, 587, 749, 749, 779, 824], "ζ = 1": [18, 21, 61, 132, 132, 165, 205, 245, 245, 276, 276, 291, 387, 468, 529, 591, 591, 749, 749, 780, 826]}}, "density_of_states": {"bin_width_cm-1": 50, "percent_of_modes": [4, 8, 11, 8, 11, 8, 6, 4, 4, 1, 5, 8, 1, 0, 9, 6, 5]}, "mean_frequency_cm-1": 371, "mean_frequency_by_element_cm-1": {"Sr": 113, "Fe": 284, "Al": 469, "O": 433}, "debye_temperature_of_the_mean_frequency_K": 712, "widest_gap_cm-1": 110, "branch_groups": [{"branches": 12, "range_cm-1": [0, 356], "kinetic_energy_percent": {"O": 47, "Sr": 25, "Fe": 18}}, {"branches": 2, "range_cm-1": [387, 468], "kinetic_energy_percent": {"O": 76, "Al": 13}}, {"branches": 3, "range_cm-1": [516, 607], "kinetic_energy_percent": {"O": 56, "Al": 28, "Fe": 16}}, {"branches": 2, "range_cm-1": [717, 751], "kinetic_energy_percent": {"O": 72, "Al": 26}}, {"branches": 1, "range_cm-1": [779, 795], "kinetic_energy_percent": {"O": 93}}, {"branches": 1, "range_cm-1": [803, 842], "kinetic_energy_percent": {"O": 76, "Al": 24}}], "zero_point_energy_meV_per_atom": 69.0, "vibrational_free_energy_meV_per_atom": {"50 K": 69, "100 K": 66, "200 K": 55, "298 K": 36, "600 K": -57, "1000 K": -235}, "vibrational_entropy_J_per_K_mol_atoms": {"50 K": 2.7, "100 K": 6.9, "200 K": 15.1, "298 K": 21.8, "600 K": 36.5, "1000 K": 48.5}, "isochoric_heat_capacity_J_per_K_mol_atoms": {"50 K": 4.0, "100 K": 8.7, "200 K": 14.9, "298 K": 18.6, "600 K": 22.8, "1000 K": 24.1}, "isochoric_specific_heat_at_298_K_J_per_g_K": 0.555, "mean_on_site_force_constant_N_per_m": {"Sr": 94, "Fe": 390, "Al": 433, "O": 233}, "rms_displacement_along_one_axis_at_298_K_Å": null, "rms_displacement_along_one_axis_at_0_K_Å": null, "rms_displacement_by_axis_at_298_K_Å": null}, "structure": {"cell": {"a": 5.365, "c": 7.281}, "sites": [["Sr", "2a", 0, 0, 0], ["Fe", "2c", 0, 0.5, 0.25], ["Al", "2b", 0, 0, 0.5], ["O", "8g", 0.152, 0.2333, 0.3708]], "relaxed_in": "r²SCAN+U (U = 2.5 eV on Fe)", "starting_structure": "a calculated one from the Alexandria database"}, "ground_state": {"method": "r²SCAN+U", "program": "dft", "energy_above_hull_meV_per_atom": 108, "magnetic_order": "antiferromagnetic"}, "notes_on_the_results": {"notes": ["No mode is imaginary at the wavevectors that were calculated. Between them the interpolation dips to 36i cm⁻¹ in a few modes, which is probably its own error. Calculated directly at q = (1/6, 1/2, 0), where it gave 35i, the lowest mode is 13 cm⁻¹. At its other dips, calculated directly, the lowest mode is 13 cm⁻¹ at q = (1/6, 1/2, 0) and 33 cm⁻¹ at q = (1/4, 0, 0). The interpolation dips at q = (1/4, 1/8, 7/8) too, where there is no direct result.", "The zone's boundary is listed only where a wave doubles the cell. The softest mode there has 47% of its kinetic energy on O, 38% on Sr and 12% on Fe. O moves furthest.", "The displacements are unsettled and may be far off, and the sums at 50 to 200 K are less sure than the rest, since they rest on the longest waves, which the interpolation makes too soft.", "The forces are those of its calculated antiferromagnetic order at 0 K.", "The dispersion's lines are in the reciprocal axes of the conventional cell, and run from Γ up to the wave that doubles the primitive cell. A point with * is interpolated, which is least sure for the lowest branches, and can make a real mode imaginary. At ζ = 0 the longitudinal modes have their shift for that direction. The moments make some equivalent directions unlike. Each line is only one of those, and its indices don't say which. Here the interpolation may well make the lowest modes too soft."]}, "run_times": {"this_property": ["r²SCAN+U single point, 148 runs (spin-polarised): from 8 s (14 atoms, 96 k-points) to 4.0 min (112 atoms, 12 k-points) on 16 vCPUs, summing to 2.1 h.", "r²SCAN+U single point (14 atoms, 72 k-points, spin-polarised): 53 s on 4 vCPUs (Intel Xeon).", "PBEsol+U single point (14 atoms, 48 k-points, spin-polarised): 18 s on 4 vCPUs (Intel Xeon).", "PBEsol+U single point (14 atoms, 192 k-points, spin-polarised): 9 s on 16 vCPUs (Intel Xeon).", "PBEsol+U relaxation (14 atoms, 48 k-points, spin-polarised, 5 steps): 12 s on 16 vCPUs (Intel Xeon).", "PBEsol+U single point with band energies, 2 runs (14 atoms, 192 k-points, spin-polarised): 22 s (bands at 29 k-points) and 28 s (bands at 79 k-points) on 16 vCPUs (Intel Xeon).", "PBEsol+U DFPT permittivity and Born charges with their ground state (14 atoms, 75 k-points, further k-points of its own for the field's response, spin-polarised): 42 s on 16 vCPUs (AMD EPYC).", "phonopy, phonon spectrum and thermal properties from given force constants (7 atoms): 3 s on 4 vCPUs (Intel Xeon).", "phonopy, phonon density of states from given force constants (7 atoms): 2 s on 4 vCPUs (Intel Xeon).", "phonopy, phonon dispersion from given force constants (7 atoms): 1 s on 4 vCPUs (Intel Xeon).", "Together these used 34 vCPU-hours."]}}